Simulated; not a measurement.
{"property": "hyperfine couplings of a paramagnetic defect, as ESR and ENDOR would see them", "host": "4H-SiC", "formula": "SiC", "defect": "an interstitial O next to an interstitial O", "symbol": "O_i–O_i", "charge": -1, "spin_S": "1/2", "method": "Every coupling is calculated by DFT, and not measured, in the plane-wave PAW program VASP 6.6.1 (a patched build), with the tensors as in Szász, Hornos, Marsman and Gali (Phys. Rev. B 88, 075202). Each is under its method's name: the screened hybrid HSE06; DD-PBE0, an unscreened hybrid with a share of 1/ε∞ = 0.151 of exact exchange (with ε∞ from r²SCAN in our DFT code); the meta-GGA r²SCAN; or the GGA PBEsol. With less exact exchange a trapped carrier tends to spread further. The cell has 160 sites, on r²SCAN's lattice from our DFT code, with the Γ point alone, a cutoff of 400 eV and the PAW files C, O and Si_GW. The starting structure and the spin came from an earlier search over sites, shapes and spins, in r²SCAN and HSE06 in our DFT code. Further HSE06 relaxations in that program led to a lower state, which is the one used here. HSE06 relaxed it at that spin, aiming at forces under 0.05 eV/Å. Each method was then made self-consistent at that one structure and spin, from HSE06's orbitals. To show the one k-point's error, which is probably smaller in the hybrids, PBEsol was also run on a 2×2×2 Monkhorst–Pack mesh. The contact term includes VASP's perturbative term for the core's polarisation at C and O, which VASP finds with a GGA's potential in every method. It leaves out the frozen core's polarisation at Si. The calculation is scalar-relativistic, with no spin–orbit coupling, and so has no g shift and no orbital term. It has no vibrations either. Nuclear spins, moments and abundances are from EasySpin's table, after Stone (IAEA INDC(NDS)-0658 and 0650).", "lab_check": "For nuclei other than transition-metal guests' own, the method passed its check against 73 measured couplings of 45 centres: HSE06's median error in a coupling's size was 7%, with 65 within 30%. DD-PBE0's was 7%, r²SCAN's 10% and PBEsol's 19%. HSE06's median error in 16 measured quadrupole couplings' sizes was 8%, and 58 of 71 centres had the point group of their source's model. Signs weren't checked, and many of the measured values were read from abstracts or from others' tables. Another 8 measured centres have no finished calculation.", "known_error": "In tests in HSE06 on a few centres, the largest coupling of the atom with the most spin changed by up to 7% in a cell twice as large (5 centres, in SiC, AlN, Si₃N₄ and HfO₂), by up to 3% with a higher cutoff and finer grids (9 centres), and by under 1% when relaxed further (10). In the first two of those tests, weaker couplings changed by up to 11% and 6%. All of those were at the Γ point. For five more centres in smaller cells of InGaZnO₄, In₂O₃ and ZnO, three of them at a mean-value point, the higher cutoff and finer grids changed none by over 4%. In narrower gaps the spin reaches further, and the errors are larger: for Se⁺ in Si, in PBEsol, 512 sites on a mesh changed the nearest Si's coupling by about 20%, and a weaker one by over a factor of two. Each PAW file was tested on a few small radicals or free ions, against all-electron X2C in PySCF in the same functional, with the coupling's operator by our own code. Each isotope below has VASP's error in a for the worst test with s-like spin, and for the worst with pure p or d spin, whose a comes from polarisation alone, where there was such a test. Those errors are percentages of the all-electron HSE06 value, and a positive one lies on the side away from zero. With p or d spin, much of r²SCAN's and PBEsol's difference from HSE06 in a is this error in the core's treatment, so b and the atoms' spins compare the functionals more fairly. The field gradients weren't tested in that way. Quadrupole couplings of B, Zn, Ga, Ge and In may be somewhat off. Searching 61 defects again, with three times the random moves, found a lower state at 7 of their 183 stable charges (4%).", "definitions": "Couplings are for H = S·A·I, with the state's whole spin S, and include the sign of the isotope's magnetic moment. The isotropic part a is the contact term. The axial part b is half of the dipolar principal value of largest size, so an axial tensor has a + 2b along its axis and a − b across it. At g = 2, 28.0 MHz splits a line by 1 mT. Vzz is the electric field gradient's principal value of largest size, and η is |Vxx − Vyy|/|Vzz|. In the methods other than HSE06, b and Vzz are from the principal values whose axes lie nearest to HSE06's. An atom's spin is the net spin, in electrons, of all the space that is nearer to it than to any other atom, so a vacancy's is shared among its neighbours. The parts by angular momentum are those within its PAW sphere, which misses much of a diffuse orbital and can take in some of a neighbour's. Places are in Å from the defect's middle. They and the axes are in the Cartesian frame of the primitive cell below. A small v is a vacancy.", "notes": ["In the search this charge was never the lowest, at any Fermi level in the gap, so it would be seen only out of equilibrium, as after light or irradiation.", "Its relaxation ended with a force of 0.08 eV/Å."], "structure_in_HSE06": {"in_words": "One O lies 0.81 Å from a 4-fold site of C, with 1 C at 1.40 Å and 2 Si at 1.71 to 1.84 Å. One O lies between the sites, with 4 Si at 1.74 to 1.91 Å. Those two atoms are 2.30 Å apart. Of the host's other atoms, these have drawn apart: C–Si from 1.88 to 2.64 Å.", "atoms_as_element_x_y_z_spin": ["O 0.29 1.02 -0.45 0.04", "O -0.29 -1.02 0.45 0.03", "C -0.84 0.54 -1.13 0.69", "Si -0.23 2.57 0.03 0.01", "Si 1.30 -0.42 0.08 0.01", "Si -1.96 -0.44 -0.05 0.00", "Si -0.33 -1.18 2.32 0.00", "Si -0.33 -2.85 -0.07 0.00", "C 1.33 -2.15 -0.77 0.00", "C -1.99 -0.27 1.87 0.00", "C 1.35 -0.28 1.95 0.00", "C -1.98 -2.18 -0.78 0.02", "C -0.33 -3.03 1.84 0.00", "C 1.27 3.34 -0.70 0.00", "C 2.78 0.55 -0.68 0.01", "Si -0.44 0.54 -2.87 0.02"]}, "spin_on_all_atoms_by_element": {"HSE06": {"C": 0.85, "O": 0.07, "Si": 0.08}, "DD-PBE0": {"C": 0.84, "O": 0.07, "Si": 0.09}, "r²SCAN": {"C": 0.85, "O": 0.07, "Si": 0.07}, "PBEsol": {"C": 0.82, "O": 0.07, "Si": 0.11}, "PBEsol on the mesh": {"C": 0.81, "O": 0.07, "Si": 0.12}}, "isotopes": {"¹⁷O": {"I": "5/2", "γ/2π_MHz/T": -5.774, "Q_barn": -0.0256, "natural_abundance_percent": 0.038, "tests_on_radicals": {"with s-like spin": {"all_electron_a_in_HSE06_MHz": -275, "VASP's_error_percent": {"HSE06": 3, "r²SCAN": 15, "PBEsol": 6}}, "with pure p spin": {"all_electron_a_in_HSE06_MHz": -58.8, "VASP's_error_percent": {"HSE06": 5, "r²SCAN": 69, "PBEsol": 19}}, "VASP's_error_in_b_in_HSE06_percent": 2}}, "¹³C": {"I": "1/2", "γ/2π_MHz/T": 10.708, "natural_abundance_percent": 1.07, "tests_on_radicals": {"with s-like spin": {"all_electron_a_in_HSE06_MHz": 288, "VASP's_error_percent": {"HSE06": 1, "r²SCAN": 9, "PBEsol": 5}}, "with pure p spin": {"all_electron_a_in_HSE06_MHz": 83.2, "VASP's_error_percent": {"HSE06": 5, "r²SCAN": 40, "PBEsol": 19}}, "VASP's_error_in_b_in_HSE06_percent": 3}}, "²⁹Si": {"I": "1/2", "γ/2π_MHz/T": -8.465, "natural_abundance_percent": 4.6832, "tests_on_radicals": {"with s-like spin": {"all_electron_a_in_HSE06_MHz": -416, "VASP's_error_percent": {"HSE06": 1, "r²SCAN": -5, "PBEsol": 2}}, "with pure p spin": {"all_electron_a_in_HSE06_MHz": -145, "VASP's_error_percent": {"HSE06": 3, "r²SCAN": -15, "PBEsol": 8}}, "VASP's_error_in_b_in_HSE06_percent": -1}}}, "about_the_shells": "No symmetry was imposed on the runs. The approximate point group has those of the crystal's operations that keep the nearby atoms within 0.07 Å (0.2 Å in a flexible network, if its bonds match), and the main spins and their couplings within 15%, in HSE06 or on a mesh if one was run. Spins and tensors are averaged over it, since the supercell and its k-point often have less symmetry than the defect. Where they split like nuclei by more than that, the group found is too low. A shell is the nuclei of one element that lie about as far from the defect's middle and whose principal values match within about 5% of the largest, by symmetry or by chance. Its values are their mean, and its place, neighbours and axis are those of one of them. Only the defect's own atoms, those with the most spin and the most strongly coupled are given, and none that lies nearly as close to the defect's image in the next cell. The values are for one frozen structure, whose spin can be gathered on fewer atoms than ESR finds. A real centre that hops or tunnels between like distortions shows their average, and one on another of the host's sites may differ.", "approximate_point_group": "C1", "shells": [{"nucleus": "¹⁷O", "count": 1, "role": "the defect's own", "place_Å": "0.29 1.02 -0.45", "from_the_nearest_atom_with_the_most_spin_Å": 1.4, "neighbours": "1 C at 1.40 Å and 2 Si at 1.71 to 1.84 Å", "spin_on_each_atom": {"HSE06": 0.045, "DD-PBE0": 0.045, "r²SCAN": 0.046, "PBEsol": 0.044, "PBEsol on the mesh": 0.046}, "spin_in_its_sphere_in_HSE06": {"p": 0.026}, "isotropic_a_MHz": {"HSE06": -3.9, "DD-PBE0": -3.54, "r²SCAN": -13.1, "PBEsol": -1.84, "PBEsol on the mesh": -1.64}, "core's_part_of_a_in_HSE06_MHz": 5.12, "axial_b_MHz": {"HSE06": -8.79, "DD-PBE0": -8.64, "r²SCAN": -8.35, "PBEsol": -8.19, "PBEsol on the mesh": -8.49}, "principal_values_in_HSE06_MHz": [-21.5, 5.44, 4.35], "axis_of_b_in_HSE06": "-0.62 0.78 0.12", "quadrupole_coupling_eQVzz/h_MHz": {"HSE06": 9.12, "DD-PBE0": 9.03, "r²SCAN": 9.02, "PBEsol": 8.66, "PBEsol on the mesh": 8.69}, "η_in_HSE06": 0.48}, {"nucleus": "¹⁷O", "count": 1, "role": "the defect's own", "place_Å": "-0.29 -1.02 0.45", "from_the_nearest_atom_with_the_most_spin_Å": 2.28, "neighbours": "4 Si at 1.74 to 1.91 Å", "spin_on_each_atom": {"HSE06": 0.026, "DD-PBE0": 0.027, "r²SCAN": 0.027, "PBEsol": 0.029, "PBEsol on the mesh": 0.028}, "spin_in_its_sphere_in_HSE06": {"s": 0.001, "p": 0.018}, "isotropic_a_MHz": {"HSE06": -5.59, "DD-PBE0": -4.69, "r²SCAN": -7.2, "PBEsol": -2.62, "PBEsol on the mesh": -3.62}, "core's_part_of_a_in_HSE06_MHz": 3.12, "axial_b_MHz": {"HSE06": -4.4, "DD-PBE0": -4.52, "r²SCAN": -4.72, "PBEsol": -4.74, "PBEsol on the mesh": -4.48}, "principal_values_in_HSE06_MHz": [-14.4, -1.38, -1.01], "axis_of_b_in_HSE06": "0.47 -0.51 0.72", "quadrupole_coupling_eQVzz/h_MHz": {"HSE06": 1.91, "DD-PBE0": 1.9, "r²SCAN": 1.87, "PBEsol": 1.86, "PBEsol on the mesh": 1.78}, "η_in_HSE06": 0.7}, {"nucleus": "¹³C", "count": 1, "role": "the one with the most spin in HSE06", "place_Å": "-0.84 0.54 -1.13", "neighbours": "1 O at 1.40 Å and 2 Si at 1.79 to 1.83 Å", "spin_on_each_atom": {"HSE06": 0.689, "DD-PBE0": 0.668, "r²SCAN": 0.684, "PBEsol": 0.608, "PBEsol on the mesh": 0.612}, "spin_in_its_sphere_in_HSE06": {"s": 0.025, "p": 0.37}, "isotropic_a_MHz": {"HSE06": 87.4, "DD-PBE0": 78.4, "r²SCAN": 141, "PBEsol": 63.5, "PBEsol on the mesh": 64.5}, "core's_part_of_a_in_HSE06_MHz": -78.9, "axial_b_MHz": {"HSE06": 69.1, "DD-PBE0": 67.6, "r²SCAN": 71.3, "PBEsol": 60.8, "PBEsol on the mesh": 61.0}, "principal_values_in_HSE06_MHz": [226, 19.9, 16.6], "axis_of_b_in_HSE06": "-0.43 0.90 -0.02"}, {"nucleus": "²⁹Si", "count": 1, "place_Å": "1.30 -0.42 0.08", "from_the_nearest_atom_with_the_most_spin_Å": 2.64, "neighbours": "2 O at 1.74 to 1.84 Å and 3 C at 1.88 to 1.93 Å", "spin_on_each_atom": {"HSE06": 0.01, "DD-PBE0": 0.011, "r²SCAN": 0.011, "PBEsol": 0.012, "PBEsol on the mesh": 0.011}, "spin_in_its_sphere_in_HSE06": {"s": 0.003, "p": 0.005, "d": 0.002}, "isotropic_a_MHz": {"HSE06": -30.6, "DD-PBE0": -32.8, "r²SCAN": -33.9, "PBEsol": -38.2, "PBEsol on the mesh": -31.8}, "axial_b_MHz": {"HSE06": -2.41, "DD-PBE0": -2.43, "r²SCAN": -2.42, "PBEsol": -2.38, "PBEsol on the mesh": -2.33}, "principal_values_in_HSE06_MHz": [-35.4, -28.4, -28.0], "axis_of_b_in_HSE06": "0.80 -0.49 0.36"}, {"nucleus": "²⁹Si", "count": 1, "place_Å": "-0.44 0.54 -2.87", "from_the_nearest_atom_with_the_most_spin_Å": 1.79, "neighbours": "4 C at 1.79 to 1.88 Å", "spin_on_each_atom": {"HSE06": 0.018, "DD-PBE0": 0.019, "r²SCAN": 0.013, "PBEsol": 0.022, "PBEsol on the mesh": 0.023}, "spin_in_its_sphere_in_HSE06": {"s": -0.004, "p": -0.011, "d": 0.016}, "isotropic_a_MHz": {"HSE06": 31.8, "DD-PBE0": 28.3, "r²SCAN": 32.8, "PBEsol": 21.3, "PBEsol on the mesh": 22.0}, "axial_b_MHz": {"HSE06": 1.38, "DD-PBE0": 1.26, "r²SCAN": 1.59, "PBEsol": 1.03, "PBEsol on the mesh": 1.03}, "principal_values_in_HSE06_MHz": [34.5, 30.5, 30.3], "axis_of_b_in_HSE06": "-0.08 0.41 0.91"}, {"nucleus": "²⁹Si", "count": 1, "place_Å": "-1.96 -0.44 -0.05", "from_the_nearest_atom_with_the_most_spin_Å": 1.83, "neighbours": "1 O at 1.83 Å and 4 C at 1.83 to 1.94 Å", "spin_on_each_atom": {"HSE06": 0.001, "DD-PBE0": 0.003, "r²SCAN": -0.001, "PBEsol": 0.005, "PBEsol on the mesh": 0.005}, "spin_in_its_sphere_in_HSE06": {"s": -0.003, "p": -0.007, "d": 0.006}, "isotropic_a_MHz": {"HSE06": 24.6, "DD-PBE0": 21.9, "r²SCAN": 25.6, "PBEsol": 18.0, "PBEsol on the mesh": 18.1}, "axial_b_MHz": {"HSE06": 1.24, "DD-PBE0": 1.16, "r²SCAN": 1.39, "PBEsol": 1.05, "PBEsol on the mesh": 1.06}, "principal_values_in_HSE06_MHz": [27.0, 24.1, 22.6], "axis_of_b_in_HSE06": "0.63 0.77 0.00"}, {"nucleus": "¹³C", "count": 1, "place_Å": "-1.83 3.20 -0.69", "from_the_nearest_atom_with_the_most_spin_Å": 2.87, "neighbours": "4 Si at 1.86 to 1.92 Å", "spin_on_each_atom": {"HSE06": 0.03, "DD-PBE0": 0.031, "r²SCAN": 0.031, "PBEsol": 0.035, "PBEsol on the mesh": 0.033}, "spin_in_its_sphere_in_HSE06": {"s": 0.003, "p": 0.015}, "isotropic_a_MHz": {"HSE06": 18.5, "DD-PBE0": 17.8, "r²SCAN": 21.3, "PBEsol": 16.4, "PBEsol on the mesh": 17.9}, "core's_part_of_a_in_HSE06_MHz": -2.69, "axial_b_MHz": {"HSE06": 3.26, "DD-PBE0": 3.34, "r²SCAN": 3.45, "PBEsol": 3.59, "PBEsol on the mesh": 3.36}, "principal_values_in_HSE06_MHz": [25.0, 15.3, 15.2], "axis_of_b_in_HSE06": "-0.46 0.88 0.08"}, {"nucleus": "¹³C", "count": 1, "place_Å": "-0.33 2.36 -3.29", "from_the_nearest_atom_with_the_most_spin_Å": 2.88, "neighbours": "4 Si at 1.87 to 1.90 Å", "spin_on_each_atom": {"HSE06": 0.027, "DD-PBE0": 0.028, "r²SCAN": 0.028, "PBEsol": 0.031, "PBEsol on the mesh": 0.031}, "spin_in_its_sphere_in_HSE06": {"s": 0.003, "p": 0.015}, "isotropic_a_MHz": {"HSE06": 17.9, "DD-PBE0": 17.8, "r²SCAN": 19.7, "PBEsol": 18.0, "PBEsol on the mesh": 19.4}, "core's_part_of_a_in_HSE06_MHz": -2.68, "axial_b_MHz": {"HSE06": 3.13, "DD-PBE0": 3.22, "r²SCAN": 3.34, "PBEsol": 3.42, "PBEsol on the mesh": 3.37}, "principal_values_in_HSE06_MHz": [24.1, 14.9, 14.6], "axis_of_b_in_HSE06": "0.18 0.77 -0.61"}], "agreement_between_methods": {"about": "Each is against HSE06. The overlap is 1 − Σ|s − s′|/Σ(|s| + |s′|) over all atoms, and is 1 where their spins are the same. The counts and the mean are over the shells above that have a principal value of 5 MHz or more in HSE06, and the mean is of the changes' sizes, in the principal value whose axis lies nearest to that of HSE06's largest.", "DD-PBE0": {"overlap_of_the_atoms'_spins": 0.98, "shells_with_the_same_sign_of_a": "8 of 8", "same_strongest_shell": true, "mean_change_in_the_largest_principal_value_percent": 5}, "r²SCAN": {"overlap_of_the_atoms'_spins": 0.98, "shells_with_the_same_sign_of_a": "8 of 8", "same_strongest_shell": true, "mean_change_in_the_largest_principal_value_percent": 15}, "PBEsol": {"overlap_of_the_atoms'_spins": 0.92, "shells_with_the_same_sign_of_a": "8 of 8", "same_strongest_shell": true, "mean_change_in_the_largest_principal_value_percent": 17}}, "host_crystal": {"space_group": "P6_3mc", "primitive_cell_Å": ["3.0779 0.0000 0.0000", "-1.5390 2.6655 0.0000", "0.0000 0.0000 10.0772"], "supercell_matrix": [[0, 4, 0], [2, -1, -1], [-5, -2, 0]], "nearest_image_Å": 12.3}, "run_times": ["a rough start in PBEsol or PBEsol+U, an HSE06 relaxation, and the couplings in HSE06 and then in the three other methods, and in PBEsol on a mesh, in VASP (162 atoms): 4,126 s on 16 vCPUs (AMD EPYC)."]}